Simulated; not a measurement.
{"formula": "La2RhPd3Ge4", "space_group": "P-4m2", "property": "plasma frequency and Fermi velocity", "method": {"name": "r²SCAN", "program": "The DFT code and BoltzTraP2 26.3.1", "known_error": "In our tests on 28 metals, its plasma frequencies missed the measured ones by 13% in the median and were mostly too high, most of all in the magnets Fe and FeSn, at 1.7 and 2.6 times the measured."}, "notes": ["BoltzTraP2 interpolated the bands from 1768 irreducible k-points. The sums over the Fermi surface are at 300 K, without spin–orbit coupling. The plasma frequency is Drude's, unscreened. All electrons are taken to have one mean free path λ, which isn't calculated. Correlations that make electrons heavier are left out."], "values": {"plasma_frequency_eV": 3.98, "rms_fermi_velocity_1e5_m_per_s": 4.59, "resistivity_times_mean_free_path_1e-16_ohm_m2": 14.9, "lowest_plasma_frequency_eV": 2.05, "highest_plasma_frequency_eV": 4.66, "resistivity_times_mean_free_path_along_best_axis_1e-16_ohm_m2": 11.0, "resistivity_times_mean_free_path_along_worst_axis_1e-16_ohm_m2": 53.6}, "structure": {"cell": {"a": 4.344, "c": 10.201}, "sites": [["La", "2g", 0, 0.5, 0.2538], ["Rh", "1a", 0, 0, 0], ["Pd", "1b", 0.5, 0.5, 0], ["Pd", "2g", 0, 0.5, 0.6284], ["Ge", "1c", 0.5, 0.5, 0.5], ["Ge", "1d", 0, 0, 0.5], ["Ge", "2g", 0, 0.5, 0.875]], "relaxed_in": "r²SCAN", "starting_structure": "a calculated one from the Alexandria database"}, "ground_state": {"method": "r²SCAN", "program": "dft", "energy_above_hull_meV_per_atom": 21, "magnetic_order": "none"}, "notes_on_the_results": {"notes": ["The plasma frequency is 4.66 eV in the ab plane and 2.05 along c, with a root mean square of 3.98. On their own k-mesh, these sums have 0.56 states per eV and atom at the Fermi level.", "The resistivity times λ is 11.0 × 10⁻¹⁶ Ω m² in the ab plane and 53.6 along c, with a harmonic mean of 14.9."]}, "run_times": {"this_property": ["r²SCAN single point with band energies (10 atoms, 256 k-points, bands at 50 k-points): 28 s on 4 vCPUs (AMD EPYC).", "r²SCAN single point with band energies, 9 runs (10 atoms, 256 k-points): from 22 s (bands at 126 k-points) to 51 s (bands at 884 k-points) on 16 vCPUs, summing to 5.3 min.", "BoltzTraP2, band interpolation and Boltzmann transport, 5 runs (10 atoms, 7 bands): from 3 s (50 irreducible k-points) to 24 s (1,768 irreducible k-points) on 4 vCPUs (AMD EPYC), summing to 44 s.", "Together these used 90 vCPU-minutes."]}}